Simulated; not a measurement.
{"formula": "MgPd2Zn", "space_group": "P4/mmm", "property": "Bader charges", "method": {"name": "r²SCAN, with Bader's analysis of the density", "program": "our DFT code", "known_error": "In our tests on over 100 crystals, our DFT code's and VASP's mean charges of an element differed by 0.01 e in the median, and by about 0.3 e at most, in perchlorates, where our DFT code's match a calculation with all the electrons."}, "notes": ["A Bader charge is not an oxidation state: in a salt it's usually smaller, and in an alloy it also counts how the atoms share the space.", "Our own script averages the atoms' charges, and gives any maximum of the density on a bond between two like atoms of a non-metal or metalloid to those atoms.", "Electrons between the atoms, as in an electride, count as an atom's unless the density has a maximum there."], "structure": {"cell": {"a": 4.14, "c": 3.418}, "sites": [["Mg", "1a", 0, 0, 0], ["Pd", "2e", 0, 0.5, 0.5], ["Zn", "1c", 0.5, 0.5, 0]], "relaxed_in": "r²SCAN", "starting_structure": "a calculated one from the Open Quantum Materials Database"}, "values": {"mean_charges_e": {"Mg": 1.6, "Pd": -0.93, "Zn": 0.26}, "mean_basin_volumes_Å3": {"Mg": 5.2, "Pd": 20.2, "Zn": 12.9}}, "ground_state": {"method": "r²SCAN", "program": "our DFT code", "energy_above_hull_meV_per_atom": 0, "magnetic_order": "none"}, "notes_on_the_results": {"notes": ["The remaining notes are on the crystal's structure and ground state.", "The crystal's relaxation began in space group Cmmm with 4 atoms in the primitive cell, and ended within 0.03 Å of the higher symmetry of space group P4/mmm."]}, "run_times": {"this_property": ["Our DFT code, r²SCAN single point with Bader charges (4 atoms, 3,718 k-points): 24 s on 4 vCPUs (Intel Xeon)."]}}